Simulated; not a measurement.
{"formula": "Cu3NbS4", "space_group": "P-43m", "property": "Pockels effect", "method": {"name": "r²SCAN perturbation theory for χ⁽²⁾, the Raman tensors, the Born charges and the vibrations at Γ, in a clamped cell at 0 K and at low optical frequency", "program": "The DFT code, with our own scripts for combining those by Veithen, Gonze and Ghosez's formula", "known_error": "In our tests on ten bulk crystals with gaps over 1.5 eV in r²SCAN, a main entry was typically 16% from the measured one and 0.6 to 1.3 times it, but three or four times off against films of AlN and GaN, and other entries were rougher."}, "notes": ["r is in Voigt's notation, with x, y and z along a, b and c. Symmetry gives the entries that aren't listed, and all change sign in the inverted crystal.", "Each largest value is over all polarisations of the light and directions of the field. The field's sense, which isn't given, is the one that makes r positive, and its parts' signs follow that.", "A field E changes the refractive index n by −n³rE/2.", "Copper's filled 3d levels lie too high in r²SCAN, which often makes the gap far too narrow, so the electrons' response may be several times too large.", "A direction in square brackets is a lattice vector's.", "The remaining notes are on the crystal's structure and ground state.", "r²SCAN puts Cu's and Ag's filled d levels too high, so such a compound's gap is typically 0.6 to 1.1 eV too narrow, and can close."], "structure": {"cell": {"a": 5.485}, "sites": [["Cu", "3c", 0, 0.5, 0.5], ["Nb", "1b", 0.5, 0.5, 0.5], ["S", "4e", 0.2568, 0.2568, 0.2568]], "relaxed_in": "r²SCAN", "starting_structure": "a measured one from the Crystallography Open Database"}, "values": {"largest_r_pm_per_V": 0.84, "largest_n3r_pm_per_V": 12.8, "largest_n3r_over_the_permittivity_along_the_field_pm_per_V": 1.99, "of_the_largest_r": {"light_polarised": "along [111]", "field": "along [111]", "electrons_part_pm_per_V": 0.94, "ions_part_pm_per_V": -0.1, "clamped_permittivity_along_the_field": 6.43, "vibrations_that_give_most": [{"frequency_cm-1": 125, "part_pm_per_V": -0.05, "kinetic_energy": "78% on Cu and 20% on Nb"}, {"frequency_cm-1": 198, "part_pm_per_V": -0.04, "kinetic_energy": "60% on Cu, 22% on Nb and 18% on S"}]}, "r_pm_per_V": {"r41": 0.73}, "electrons_parts_pm_per_V": {"r41": 0.82}, "ions_parts_pm_per_V": {"r41": -0.09}, "refractive_index": 2.475}, "ground_state": {"method": "r²SCAN", "program": "dft", "energy_above_hull_meV_per_atom": 0, "magnetic_order": "none"}, "notes_on_the_results": {"notes": ["The electrons' response keeps r²SCAN's own gap, which is about 2.0 eV on its k-mesh, though a mesh can miss the band edges. The cell is clamped, as above its acoustic resonances, so the part that a piezoelectric strain adds is left out.", "The product n³r is largest for about the same light and field as r.", "The ratio of n³r to the clamped permittivity along the field is largest for about the same light and field as r."]}, "run_times": {"this_property": ["r²SCAN DFPT Raman tensors and χ⁽²⁾ with their ground state (8 atoms, 5×5×5 k-mesh, further k-points of its own for the field's response): 29 s on 16 vCPUs (AMD EPYC).", "r²SCAN DFPT Γ-point phonons, permittivity and Born charges with their ground state (8 atoms, 5×5×5 k-mesh, further k-points of its own for the field's response): 19 s on 16 vCPUs (AMD EPYC).", "Together these used 13 vCPU-minutes."]}}